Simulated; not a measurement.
{"formula": "Ag2Nb4O11", "space_group": "Cc", "property": "band gap", "method": {"name": "HSE06, without phonons or spin–orbit coupling, but for the values that name the coupling", "program": "dft", "known_error": "In our tests on 25 oxides of early transition metals to which it gave 2 to 4 eV, HSE06 missed the measured gap, mostly an edge of absorption, by 0.4 eV on average, and was usually too wide."}, "notes": ["HSE06's band edges were sought on its k-mesh, at points where the ground state's bands lie at or near their edges, and where its own levels pointed to a narrower gap. So a place that symmetry doesn't fix is usually taken from those bands, and is only rough.", "Coordinates of k are in the reciprocal axes of the conventional cell."], "structure": {"cell": {"a": 11.048, "b": 6.106, "c": 12.822, "beta": 105.65}, "sites": [["Ag", "4a", 0, 0.2367, 0], ["Ag", "4a", 0.1588, 0.261, 0.4807], ["Nb", "4a", 0.0746, 0.3765, 0.7466], ["Nb", "4a", 0.2464, 0.0732, 0.2343], ["Nb", "4a", 0.3349, 0.2384, 0.9938], ["Nb", "4a", 0.3915, 0.4244, 0.7357], ["O", "4a", -0.0094, 0.3656, 0.5728], ["O", "4a", 0.0692, 0.019, 0.7362], ["O", "4a", 0.1474, 0.3645, 0.8943], ["O", "4a", 0.1831, 0.3617, 0.231], ["O", "4a", 0.2315, 0.087, 0.0744], ["O", "4a", 0.2259, 0.2558, 0.7044], ["O", "4a", 0.3022, 0.0071, 0.3871], ["O", "4a", 0.3385, 0.4896, 0.5774], ["O", "4a", 0.4087, 0.2452, 0.2587], ["O", "4a", 0.3999, 0.4142, 0.8885], ["O", "4a", 0.4534, 0.1353, 0.7358]], "relaxed_in": "r²SCAN", "starting_structure": "a measured one from the Crystallography Open Database"}, "values": {"band_gap_eV": 3.63, "gap_type": "indirect, but nearly direct", "valence_top_at": "near k = (0.53, 0, −0.11)", "conduction_bottom_at": "zone-boundary point k = (1, 0, 0)", "least_direct_gap_eV": 3.66, "least_direct_gap_at": "zone-boundary point k = (1, 0, 0)", "band_gap_with_spin_orbit_eV": 3.58}, "measured": ["Measured on Ag2Nb4O11 (R3c): band gap 3.1 eV.", "Measured on Ag2Nb4O11 (R3c): smallest direct gap 3.3 eV (powder, UV-visible diffuse reflectance)."], "ground_state": {"method": "r²SCAN", "program": "dft", "energy_above_hull_meV_per_atom": 4, "band_gap_eV": 2.53, "magnetic_order": "none"}, "notes_on_the_results": {"notes": ["At their nearest, the two edges' k-points lie 0.30 Å⁻¹ apart.", "The gap with spin–orbit coupling is HSE06's, less the 0.05 eV that the coupling takes from the gap in r²SCAN on this structure."]}, "run_times": {"this_property": ["HSE06 single point with band energies (34 atoms, 24 k-points, bands at 6 k-points): 1.7 min on 16 vCPUs (AMD EPYC).", "r²SCAN+SOC single point with band energies (34 atoms, 24 k-points, with a search for the band edges over many further k-points): 2.5 min on 16 vCPUs (AMD EPYC).", "Together these used 67 vCPU-minutes.", "Of these, the runs added for a study of the band edges with spin–orbit coupling (methods run: r²SCAN+SOC) used 40 vCPU-minutes.", "A calculation may also rest on runs that weren't added for it."]}}